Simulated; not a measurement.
{"formula": "KReF8", "space_group": "P4/nmm", "property": "electric field gradients and quadrupole couplings", "method": {"name": "r²SCAN", "program": "dft", "known_error": "In our tests on 74 crystals, 83 quadrupole couplings of various elements lay typically 10% from the measured ones, and within 25% four times in five, though small ones can be far off."}, "notes": ["The gradients are for atoms at rest. Vzz is the tensor's principal value of largest size. A coupling is the size of eQVzz/h, for the isotope's tabulated quadrupole moment Q (Stone, IAEA, INDC(NDS)-0833, 2021). A site's number counts its element's sites in the structure's order. The gradients are calculated with harder PAW data than usual, which can change the gradients at elements other than Re by about a tenth.", "Spin–orbit coupling is left out, which can move the gradients at and beside Re. In our tests it moved some heavy elements' by next to nothing, and Bi's in Bi₂Se₃ by over half.", "The remaining notes are on the crystal's structure and ground state.", "The gap of a halide in r²SCAN is typically 25 to 35% too narrow, by our tests."], "structure": {"origin_choice": 2, "cell": {"a": 7.324, "c": 4.949}, "sites": [["K", "2a", 0.75, 0.25, 0], ["Re", "2c", 0.25, 0.25, 0.3951], ["F", "8i", 0.25, 0.0314, 0.598], ["F", "8j", 0.0965, 0.0965, 0.1834]], "relaxed_in": "r²SCAN", "starting_structure": "a guess, made by putting other elements into another crystal's structure, and relaxing or resizing it with learned potentials"}, "values": {"sites": {"K": {"Vzz_1e21_V_per_m2": 1.15, "asymmetry": 0.0, "isotope": "39K", "quadrupole_coupling_size_MHz": 1.67, "highest_NQR_line_MHz": 0.836}, "Re": {"Vzz_1e21_V_per_m2": 23.3, "asymmetry": 0.0, "Vzz_axis": "along c", "isotope": "187Re", "quadrupole_coupling_size_MHz": 1092, "highest_NQR_line_MHz": 327}, "F1": {"Vzz_1e21_V_per_m2": 18.3, "asymmetry": 0.42}, "F2": {"Vzz_1e21_V_per_m2": 18.1, "asymmetry": 0.26}}}, "ground_state": {"method": "r²SCAN", "program": "dft", "energy_above_hull_meV_per_atom": 0, "magnetic_order": "none"}, "notes_on_the_results": {"notes": ["By Löwdin's projections, Re's d orbitals hold 4.01 electrons, and dxy + dx²−y² − (dxz + dyz)/2 − dz² is +0.02, with z along the axis of Vzz. These counts move charge from anions to cations, so they compare only between sites with like neighbours, and to about 0.03 electron. A positive imbalance makes Vzz more positive, but uneven p orbitals, which aren't counted, often outweigh it."]}, "run_times": {"this_property": ["r²SCAN single point with electric field gradients (20 atoms, 144 k-points, 800 eV cutoff): 90 s on 4 vCPUs (Intel Xeon).", "r²SCAN single point (20 atoms, 144 k-points): 37 s on 4 vCPUs (Intel Xeon).", "Together these used 8.5 vCPU-minutes."]}}